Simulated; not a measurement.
{"step": "MoH2Cp2* → MoHCp2* + H*", "covered_by": "CH3*, 8 in the cell, or 4.8 a nm²", "abbreviations": {"Cp": "cyclopentadienyl, C5H5"}, "face": "tetragonal MoSi₂(112)", "about": "Part of a network of reactions for the thermal atomic layer deposition of MoSi2 on itself. The slab was cut from the crystal at rev-vdW-DF2's lattice (a = 3.215, c = 7.867 Å), and is 8.3 Å thick, with its lowest 57% of atoms held and Si outermost. In rev-vdW-DF2 it had the lowest surface energy of 19 endings of 9 low-index faces that aren't polar, each in its smallest cell, at chemical potentials midway between those of the film's equilibria with its two neighbouring solids. In rev-vdW-DF2's tests of this slab with Cl, CO and an adatom, a finer k-mesh than the energies' moved an energy of adsorption by up to 0.02 eV (1.8%), a wider cell (where the site was the same) by 0.03 eV (2.3%), and more held layers by 0.09 eV (7.4%), where the percentages are of those energies' mean size. Its outer atoms shift off their symmetric places, in patterns that lie within 0.02 eV a cell of one another. The film is taken to be this form of the crystal, though it may grow in another, or be amorphous.", "method": "Plane-wave PAW DFT in our DFT code. rev-vdW-DF2 made the structures and vibrations, from starts that learned potentials proposed, and r²SCAN+rVV10, optB88-vdW and RPBE are single points on those structures. optB88-vdW is close kin to rev-vdW-DF2, so their agreement shows little. RPBE has no dispersion, so it binds large fragments too weakly, to the slab and to each other. A star marks what is adsorbed. Energies are electronic, with no zero-point energy unless they say so. PET-MAD ran with D3 dispersion. The slab is Mo32Si80, with its lowest 64 atoms held, in a cell of 1.65 nm² by 27.5 Å, with a dipole correction. Its k-mesh is 2×2 shifted for structures and 2×2 shifted for energies, which are extrapolated from a Gaussian smearing of 0.2 eV. Each energy had a search for lower electronic states. rev-vdW-DF2's also tested for a magnet, and the other methods have spin only where it found one. In a bond or a structure the slab's atoms are marked (s) and the layer's (l), and z is from the slab's highest atom under the layer alone. Atoms count as bonded within 1.22 times the sum of their covalent radii plus 0.1 Å, and hollows of different stacking aren't told apart. Wavenumbers are with the slab held still, so by the reduced mass the stretch of a bond to one of its atoms is too low, by up to about half where that atom is much the lighter. The layer is held still too, so the stretch of a heavy atom's bond to one of its light atoms can be several times too low. The layer's copies are spectators, and whatever the equation names is added to them. Every structure has that same count, which stay whole on the slab but are arranged anew, and its energy is taken against the layer alone, as its own search arranged it, which needn't be the lowest way. What is added can squeeze the spectators into the rest of a small cell, which can cost more than on a wide face at this coverage. Only a metal atom that is added, bare or in a complex, may bond to spectators, and not if one of its ligands is their like. Any other bond to one counts as another species, and so as another step. Whether such a layer would form, or last at a process's temperature, isn't tested here. Each reactant and product is at its lowest found, in a cell of its own with the whole layer. But MoH2Cp2* was sought by landing the free molecule, so a lower form may lie behind a barrier. A path may pass through such a form, and the values still count from the given one.", "the_layer_alone_in_rev-vdW-DF2": {"copies_by_their_bonds": {"C to 1 Si": 8}}, "search": "The learned potential PET-MAD began 18 scans and 40 guesses with the bonds half made, tried tops in 80 further arrangements of the spectators, and refined the lowest. A further search put DFT's top on the clean face among the spectators. DFT tried only the lowest few paths, and a lower one may exist. Moves between sites, of the spectators too, are taken to be faster than the step.", "known_errors": ["Against 15 barriers of small molecules on Ru, Rh, Ir and NiAl, derived from measurements (three are those of functionals that match molecular beams, one of them RPBE), the mean absolute error was 0.41 eV (46% of the mean size) in rev-vdW-DF2, 0.50 (55%) in r²SCAN+rVV10, 0.35 (39%) in optB88-vdW and 0.16 (18%) in RPBE. On average rev-vdW-DF2 put the 7 from the gas 0.56 eV (77%) too low, the 5 splittings on the surface 0.29 eV (31%) too low and the 3 recombinations 0.28 eV (22%) too high. In rev-vdW-DF2, 29 differences between them of over 0.2 eV (0.87 on average) were 58% off, and 86% had the right sign. So rev-vdW-DF2 missed our pass mark (0.2 eV and 25%, with differences under 50% off and 85% right in sign). RPBE met it. Trends between faces are barely tested. No measured case had a halogen, a precursor or a large ligand, or was on Mo or a silicide.", "In all 26 whole reactions that were checked against tabulated enthalpies (of metal halides, carbonyls and RuO₄), all four methods put the way from the gaseous precursor to the film too far uphill, by a mean 1.6 to 1.9 eV a molecule (47% to 57% of the mean size). Their spread doesn't show this error, and how it's shared among the steps is unknown.", "That check is of clean faces. Among spectators only two values were checked, water's binding among O on Ru and CO's barrier to burning among O on Rh (with 0.44 of a layer, against the measured 0.5), and the mean absolute error was 0.18 eV (20% of the mean size) in rev-vdW-DF2, 0.33 (37%) in r²SCAN+rVV10, 0.18 (21%) in optB88-vdW and 0.27 (30%) in RPBE. These are too few for a pass.", "A lower arrangement may exist. A fragment that is no step's reactant has seldom had such a start.", "Of 161 random states and tops on covered faces, a search twice as long from another seed found one lower by over 0.1 eV for 29 (18%), by 1.12 eV at most, and only a higher one for 25. It found one for 1 of the 2 that had none.", "In 14 random cases with no spin in the narrower cells, VASP's r²SCAN+rVV10 gave the saddles' heights over their two ends within 0.008 eV of this program's on average (1.0% of their mean size), and 0.04 eV at worst."], "outcome": "The top is a saddle that was converged on DFT's forces, with a negative curvature along its mode. DFT relaxations from its two sides gave the structures before and after it. Those could stop at 0.05 eV/Å, so either may be a shelf and no true minimum.", "top_above_the_reactants_eV": {"covered": {"rev-vdW-DF2": 0.88, "r²SCAN+rVV10": 0.77, "optB88-vdW": 0.99, "RPBE": 2.6, "range": "1.83 eV, 140% of their mean size (0.22 eV without RPBE)"}, "clean": {"rev-vdW-DF2": 0.37, "r²SCAN+rVV10": 0.4, "optB88-vdW": 0.42, "RPBE": 0.55}}, "top_above_the_free_molecule_eV": {"covered": {"rev-vdW-DF2": 0.44, "r²SCAN+rVV10": 0.27, "optB88-vdW": 0.37, "RPBE": 2.89, "range": "2.62 eV, 264% of their mean size (0.17 eV without RPBE)", "signs": "agree"}, "clean": {"rev-vdW-DF2": -0.97, "r²SCAN+rVV10": -1.05, "optB88-vdW": -0.99, "RPBE": 0.45}}, "rise_of_the_top_from_the_clean_face_eV": {"rev-vdW-DF2": 1.41, "r²SCAN+rVV10": 1.33, "optB88-vdW": 1.36, "RPBE": 2.44, "range": "1.11 eV, 68% of their mean size (0.08 eV without RPBE)", "signs": "agree"}, "rates": {"about": "By transition-state theory, at kT/h over the highest in free energy of the top and the two sides, with no tunnelling, diffusion or count of equivalent paths. Where two fragments meet, a constant is per site, and is to be multiplied by both coverages. The adsorbate's atoms vibrate harmonically on a rigid slab, with imaginary modes and those under 50 cm⁻¹ raised to that, which understates the entropy of what is loosely bound. They leave out the layer's own vibrations and the entropy of its arrangements. The products apart have no energy here, so no rise to them is counted.", "°C": [200, 300, 400], "forward": {"rev-vdW-DF2_zero_point_change_to_the_top_eV": -0.08, "rev-vdW-DF2_prefactor_over_the_top_at_300_°C_per_s": "1.2e+12", "log10_rate_constant_per_s": {"rev-vdW-DF2": [3.5, 5.0, 6.1], "r²SCAN+rVV10": [4.6, 5.9, 6.9], "optB88-vdW": [2.3, 4.1, 5.3], "RPBE": [-14.9, -10.1, -6.8], "range": [19.5, 16.0, 13.7], "range_without_RPBE": [2.3, 1.8, 1.6]}}, "from_the_gas": {"about": "Of an ideal gas that is trapped at every collision, and then either leaves or takes this step, on 15 sites a nm². It assumes a free way to where the path begins, which may be a ready hole in the layer, so the real chance may be orders of magnitude lower.", "collisions_per_site_and_s_at_10_Pa": [5300.0, 4900.0, 4500.0], "log10_chance_per_collision_if_the_way_in_is_free": {"rev-vdW-DF2": [-9.7, -8.8, -8.1], "r²SCAN+rVV10": [-7.9, -7.3, -6.8], "optB88-vdW": [-9.0, -8.2, -7.6], "RPBE": [-35.9, -30.4, -26.5], "range": [28.0, 23.1, 19.7], "range_without_RPBE": [1.8, 1.5, 1.3]}}}, "in_rev-vdW-DF2": {"apart": {"MoH2Cp2*": "it lies clear of the slab"}, "along_the_path": {"before": {"eV_against_the_top_on_the_structures_mesh": -0.35, "parting_Mo1–H22_Å": 1.77, "bonded": "H to 1 Si"}, "top": {"eV_against_the_top_on_the_structures_mesh": 0.0, "parting_Mo1–H22_Å": 2.13, "bonded": "Mo to 1 Si; H to 1 Si"}, "after": {"eV_against_the_top_on_the_structures_mesh": -0.63, "parting_Mo1–H22_Å": 3.1, "bonded": "Mo to 1 Si; H to 1 Mo and 1 Si"}}, "at_the_top": {"bonds_to_the_slab_Å": {"Mo1–Si(s)": [2.77], "H22–Si(s)": [1.74]}, "own_bonds_Å": {"Mo1–C2": 2.28, "Mo1–C4": 2.29, "C2–C4": 1.44, "Mo1–C6": 2.31, "C4–C6": 1.42, "Mo1–C8": 2.3, "C6–C8": 1.43, "Mo1–C10": 2.3, "C2–C10": 1.43, "C8–C10": 1.42, "Mo1–C12": 2.31, "Mo1–C14": 2.31, "C12–C14": 1.43, "Mo1–C16": 2.29, "C14–C16": 1.42, "Mo1–C18": 2.28, "C16–C18": 1.44, "Mo1–C20": 2.31, "C12–C20": 1.42, "C18–C20": 1.43, "Mo1–H22": 2.13, "Mo1–H23": 1.69}, "bader_charge_e": -0.06, "bader_charges_e": {"Mo1": 1.17, "C2": -0.14, "C4": -0.13, "C6": -0.1, "C8": -0.14, "C10": -0.14, "C12": -0.14, "C14": -0.11, "C16": -0.13, "C18": -0.14, "C20": -0.14}, "work_function_eV": {"the_layer_alone": 4.2, "with_it": 3.27}, "wavenumbers_cm-1": "910i 43 62 68 87 90 95 120 153 183 315 336 339 357 408 421 537 584 591 592 602 755 766 785 797 801 806 820 821 827 828 858 861 892 898 924 934 977 983 998 1005 1032 1040 1046 1048 1090 1109 1110 1231 1237 1340 1353 1358 1362 1396 1399 1408 1410 1880 3076 3088 3123 3134 3140 3145 3151 3154 3161 3164", "to_the_nearest_spectators_Å": ["H21–H(l) 2.08", "H11–H(l) 2.21", "C12–H(l) 2.36"], "structure_Å": "Mo1 0.00 0.00 2.75; C2 -1.59 0.54 4.30; H3 -1.71 -0.02 5.22; C4 -0.73 1.68 4.13; H5 -0.10 2.13 4.89; C6 -0.89 2.13 2.79; H7 -0.38 2.98 2.33; C8 -1.82 1.27 2.13; H9 -2.15 1.34 1.10; C10 -2.26 0.29 3.06; H11 -2.99 -0.49 2.85; C12 1.26 -1.86 2.17; H13 1.29 -2.25 1.15; C14 2.14 -0.89 2.75; H15 2.97 -0.41 2.24; C16 1.74 -0.67 4.10; H17 2.21 0.00 4.81; C18 0.61 -1.52 4.35; H19 0.08 -1.61 5.29; C20 0.31 -2.25 3.16; H21 -0.46 -3.01 3.03; H22 -0.81 -0.73 0.93; H23 1.08 1.11 2.08; Si(s) 0.31 0.23 0.01; H(l) -2.39 -2.54 2.41; H(l) -5.17 -0.70 2.60; H(l) 2.78 -3.64 2.42"}}, "notes": ["MoH2Cp2* is bound differently on the clean face (Mo to 1 Si; H to 1 Si), so the two faces' values are of unlike states.", "In RPBE the reactant lies above the free molecule at this structure, so barriers and rates from that state mean little there."], "doubts": ["Some of these results are doubtful; see the notes after them."], "notes_on_the_results": {"doubts": ["In rev-vdW-DF2 1 of 4 starts of MoH2Cp2* on the clean face didn't stay as they were. The lowest of those became MoHCp2* + H*, 0.60 eV below the given state, which may be short-lived.", "The top, with the layer, moves an atom of the slab by about 1.19 Å, so it doesn't simply lie on the face as that was cut."]}, "run_times": ["a search for a fragment's layers with the learned potential PET-MAD (208 atoms): 7,774 s on 16 vCPUs (AMD EPYC).", "anneals by molecular dynamics, and relaxations with a learned potential, and not DFT (144 atoms): 62 s on one shared H100.", "relaxations with a learned potential, and not DFT (144 atoms): 2 s on one shared H100.", "rev-vdW-DF2 relaxation of a slab in our DFT code, 3 runs (144 atoms): 224 to 299 s each on 16 vCPUs (AMD EPYC, Intel Xeon).", "rev-vdW-DF2 single point on a slab in our DFT code, with a search for lower electronic states, 4 runs (144 to 167 atoms): 41 to 392 s each on 16 vCPUs (AMD EPYC, Intel Xeon).", "a search for a fragment's poses with the learned potential PET-MAD (135 atoms): 1,533 s on 16 vCPUs (AMD EPYC).", "a search for a step's saddles with the learned potential PET-MAD, 3 runs (135 to 167 atoms): 1,217 to 3,269 s each on 16 vCPUs (AMD EPYC, Intel Xeon).", "a search for a fragment's poses among spectators with the learned potential PET-MAD (167 atoms): 1,709 s on 16 vCPUs (AMD EPYC).", "rev-vdW-DF2 search for a saddle and its ends in our DFT code, with the learned potential PET-MAD choosing the steps, 2 runs (167 atoms): 688 to 4,813 s each on 16 vCPUs (AMD EPYC, Intel Xeon).", "r²SCAN+rVV10 single point on a slab in our DFT code, with a search for lower electronic states, 2 runs (144 to 167 atoms): 103 to 528 s each on 16 vCPUs (AMD EPYC, Intel Xeon).", "optB88-vdW single point on a slab in our DFT code, with a search for lower electronic states, 2 runs (144 to 167 atoms): 69 to 165 s each on 16 vCPUs (AMD EPYC, Intel Xeon).", "RPBE single point on a slab in our DFT code, with a search for lower electronic states, 2 runs (144 to 167 atoms): 26 to 48 s each on 16 vCPUs (AMD EPYC, Intel Xeon).", "rev-vdW-DF2 force constants of an adsorbate by finite differences in our DFT code, 4 runs (167 atoms): 770 to 1,980 s each on 16 vCPUs (AMD EPYC, Intel Xeon)."]}